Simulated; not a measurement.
{"formula": "HfVInC", "space_group": "P6_3mc", "property": "plasma frequency and Fermi velocity", "method": {"name": "r²SCAN", "program": "The DFT code and BoltzTraP2 26.3.1", "known_error": "In our tests on 28 metals, its plasma frequencies missed the measured ones by 13% in the median and were mostly too high, most of all in the magnets Fe and FeSn, at 1.7 and 2.6 times the measured."}, "notes": ["BoltzTraP2 interpolated the bands from 550 irreducible k-points. The sums over the Fermi surface are at 300 K, without spin–orbit coupling. The plasma frequency is Drude's, unscreened. All electrons are taken to have one mean free path λ, which isn't calculated. Correlations that make electrons heavier are left out.", "These are the figures of the magnetic order that is given, and can change much with that order.", "The remaining notes are on the crystal's structure and ground state.", "r²SCAN can give a metal moments that are too large, or that the real one lacks, and can choose the wrong order."], "caution": "The crystal's structure or ground state is in some doubt; see the notes after the results.", "structure": {"cell": {"a": 3.184, "c": 14.132}, "sites": [["Hf", "2b", "1/3", "2/3", 0], ["V", "2b", "1/3", "2/3", 0.3406], ["In", "2b", "1/3", "2/3", 0.6791], ["C", "2a", 0, 0, 0.4099]], "relaxed_in": "r²SCAN", "starting_structure": "a calculated one from the Open Quantum Materials Database"}, "values": {"plasma_frequency_eV": 2.66, "rms_fermi_velocity_1e5_m_per_s": 3.1, "resistivity_times_mean_free_path_1e-16_ohm_m2": 24.6, "lowest_plasma_frequency_eV": 1.24, "highest_plasma_frequency_eV": 3.14, "resistivity_times_mean_free_path_along_best_axis_1e-16_ohm_m2": 17.9, "resistivity_times_mean_free_path_along_worst_axis_1e-16_ohm_m2": 98.4}, "ground_state": {"method": "r²SCAN", "program": "dft", "energy_above_hull_meV_per_atom": 68, "magnetic_order": "antiferromagnetic", "kind_of_order_is_decided_in_this_method": false}, "notes_on_the_results": {"notes": ["The plasma frequency is 3.14 eV in the ab plane and 1.24 along c, with a root mean square of 2.66. On their own k-mesh, these sums have 0.44 states per eV and atom at the Fermi level.", "The resistivity times λ is 17.9 × 10⁻¹⁶ Ω m² in the ab plane and 98.4 along c, with a harmonic mean of 24.6.", "The remaining notes are on the crystal's structure and ground state.", "The magnetic order is undecided, since the lowest states are too close to rank with confidence."]}, "run_times": {"this_property": ["r²SCAN single point with band energies, 5 runs (8 atoms, 1,024 k-points, spin-polarised): from 12 s (bands at 100 k-points) to 53 s (bands at 320 k-points) on 16 vCPUs, summing to 2.5 min.", "BoltzTraP2, band interpolation and Boltzmann transport, 3 runs (8 atoms, 10 bands): from 5 s (100 irreducible k-points) to 7 s (550 irreducible k-points) on 4 vCPUs (AMD EPYC), summing to 17 s.", "Together these used 40 vCPU-minutes."]}}